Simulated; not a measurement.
{"material": "amorphous Y₀.₆Ga₀.₄O₀.₉₁N₀.₃₉ on 4H-SiC", "family": "amorphous insulators on GaN and silicon carbide", "design": {"channel": "4H-SiC", "host": "Y", "guest": "Ga", "share": 0.4, "nitrogen": 0.3}, "what": "one periodic stack of amorphous Y₀.₆Ga₀.₄O₀.₉₁N₀.₃₉ and 4H-SiC(0001), with two interfaces", "formula": "Ga18Y27C120H24N21O48Si120", "method": "Quenched from the melt with the learned potential PET-MAD, and partly relaxed in r²SCAN with the channel's inner planes held. The barriers use this stack's line-up, HSE06 edges for the channel, and dielectric-dependent PBE0 edges for the vibrating glass. The channel is two mirrored halves, whose backs are capped with hydrogen and face each other across a gap.", "check_against_measurements": {"summary": "Barriers for holes were compared with 18 photoemission values from three groups, mostly of simple oxides on GaN. A change of insulator within one group's values was 0.63 eV off, against 1.03 eV for predicting no change, but among the metal oxides alone it was hardly better than predicting no change. Barriers for electrons failed the same check (1.6 eV off, no better than no change), and oxynitrides, the interface's own dipole and the other properties are unchecked.", "properties": {"barrier for holes": {"bar": "missed, with an error in a change of 0.63 eV, where 0.5 was allowed and predicting no change gives 1.03", "least_change_taken_as_resolved": "0.65 eV"}}, "failed": {"barrier for electrons": "an error in a change of 1.63 eV, against a bar of 0.50 and 1.60 for predicting no change"}}, "known_limit": "Against 12 measured cases on GaN and SiC, ten of this method's conduction edges were within about 0.8 eV, as often high as low. MgO's was about 3 eV too low, and that of an oxide of Al and Ti 1.5 eV too high. So a change in the barrier for electrons between insulators was no better than predicting none.", "caveats": ["By our own rule, a cell is partly crystallised if its cations' strongest Bragg peak is over half a perfect crystal's. Glassy ones have 0.15 to 0.4 of it, and some lie between.", "The hybrid's gaps of these glasses can miss those of real films by about 2 eV either way. Silica's is 9.9 eV against a measured 8.9 (Afanas'ev and Stesmans, 2000), and MgO's barriers on GaN are 2.3 eV for holes and 0.1 for electrons, against a measured 1.2 and 2.8 (Supardan and colleagues, 2019)."], "quench_ps": 14.1, "partly_crystallised": false, "strongest_bragg_peak_of_the_cations": 0.213, "barriers_ev": {"electrons": -0.287, "holes": 0.961}, "r2scan_gap_at_one_k_point_ev": 0.155, "largest_force_left_ev_angstrom": 0.648, "structure_from_learned_potential": {"lattice_angstrom": [[9.228, 5.328, 0.0], [-9.228, 5.328, 0.0], [0.0, 0.0, 46.16]], "sites_fractional": [["Si", 0.0027, 0.5042, 0.5955], ["Si", 0.1703, 0.8386, 0.5947], ["Si", 0.0024, 0.0003, 0.5944], ["Si", 0.1653, 0.3271, 0.5949], ["Si", 0.3299, 0.6603, 0.594], ["Si", 0.3371, 0.1648, 0.5926], ["Si", 0.4981, 0.4999, 0.5929], ["Si", 0.6591, 0.8278, 0.594], ["Si", 0.4975, 0.9936, 0.5944], ["Si", 0.6715, 0.3329, 0.5941], ["Si", 0.8382, 0.6748, 0.5965], ["Si", 0.832, 0.161, 0.5958], ["C", 0.1678, 0.6681, 0.5811], ["C", 0.3364, 0.9992, 0.5795], ["C", 0.1684, 0.1656, 0.5802], ["C", 0.3294, 0.4952, 0.5801], ["C", 0.4951, 0.8282, 0.58], ["C", 0.504, 0.3344, 0.5805], ["C", 0.6668, 0.6658, 0.5805], ["C", 0.8316, 0.9959, 0.5812], ["C", 0.6661, 0.1629, 0.5812], ["C", 0.8357, 0.503, 0.5814], ["C", 0.0031, 0.8357, 0.5804], ["C", 0.9996, 0.3323, 0.5822], ["Si", 0.1667, 0.667, 0.5397], ["Si", 0.3337, 0.9995, 0.539], ["Si", 0.1666, 0.1664, 0.5392], ["Si", 0.3322, 0.4991, 0.5391], ["Si", 0.4988, 0.8324, 0.5392], ["Si", 0.5012, 0.3338, 0.5392], ["Si", 0.6672, 0.6667, 0.5395], ["Si", 0.8329, 0.9991, 0.5398], ["Si", 0.6666, 0.1659, 0.5397], ["Si", 0.8339, 0.5009, 0.54], ["Si", 0.0003, 0.8336, 0.5396], ["Si", 0.9998, 0.3332, 0.5401], ["C", 0.1667, 0.5, 0.5256], ["C", 0.3333, 0.8333, 0.5256], ["C", 0.1667, 1.0, 0.5256], ["C", 0.3333, 0.3333, 0.5256], ["C", 0.5, 0.6667, 0.5256], ["C", 0.5, 0.1667, 0.5256], ["C", 0.6667, 0.5, 0.5256], ["C", 0.8333, 0.8333, 0.5256], ["C", 0.6667, 1.0, 0.5256], ["C", 0.8333, 0.3333, 0.5256], ["C", 0.0, 0.6667, 0.5256], ["C", 0.0, 0.1667, 0.5256], ["Si", 0.1667, 0.5, 0.4846], ["Si", 0.3333, 0.8333, 0.4846], ["Si", 0.1667, 1.0, 0.4846], ["Si", 0.3333, 0.3333, 0.4846], ["Si", 0.5, 0.6667, 0.4846], ["Si", 0.5, 0.1667, 0.4846], ["Si", 0.6667, 0.5, 0.4846], ["Si", 0.8333, 0.8333, 0.4846], ["Si", 0.6667, 1.0, 0.4846], ["Si", 0.8333, 0.3333, 0.4846], ["Si", 0.0, 0.6667, 0.4846], ["Si", 0.0, 0.1667, 0.4846], ["C", 0.1667, 0.6667, 0.4709], ["C", 0.3333, 0.0, 0.4709], ["C", 0.1667, 0.1667, 0.4709], ["C", 0.3333, 0.5, 0.4709], ["C", 0.5, 0.8333, 0.4709], ["C", 0.5, 0.3333, 0.4709], ["C", 0.6667, 0.6667, 0.4709], ["C", 0.8333, 0.0, 0.4709], ["C", 0.6667, 0.1667, 0.4709], ["C", 0.8333, 0.5, 0.4709], ["C", 0.0, 0.8333, 0.4709], ["C", 0.0, 0.3333, 0.4709], ["Si", 0.1667, 0.6667, 0.43], ["Si", 0.3333, 0.0, 0.43], ["Si", 0.1667, 0.1667, 0.43], ["Si", 0.3333, 0.5, 0.43], ["Si", 0.5, 0.8333, 0.43], ["Si", 0.5, 0.3333, 0.43], ["Si", 0.6667, 0.6667, 0.43], ["Si", 0.8333, 0.0, 0.43], ["Si", 0.6667, 0.1667, 0.43], ["Si", 0.8333, 0.5, 0.43], ["Si", 0.0, 0.8333, 0.43], ["Si", 0.0, 0.3333, 0.43], ["C", 1.0, 0.5, 0.4165], ["C", 0.1667, 0.8333, 0.4165], ["C", 0.0, 0.0, 0.4165], ["C", 0.1667, 0.3333, 0.4165], ["C", 0.3333, 0.6667, 0.4165], ["C", 0.3333, 0.1667, 0.4165], ["C", 0.5, 0.5, 0.4165], ["C", 0.6667, 0.8333, 0.4165], ["C", 0.5, 1.0, 0.4165], ["C", 0.6667, 0.3333, 0.4165], ["C", 0.8333, 0.6667, 0.4165], ["C", 0.8333, 0.1667, 0.4165], ["Si", 1.0, 0.5, 0.3755], ["Si", 0.1667, 0.8333, 0.3755], ["Si", 0.0, 0.0, 0.3755], ["Si", 0.1667, 0.3333, 0.3755], ["Si", 0.3333, 0.6667, 0.3755], ["Si", 0.3333, 0.1667, 0.3755], ["Si", 0.5, 0.5, 0.3755], ["Si", 0.6667, 0.8333, 0.3755], ["Si", 0.5, 1.0, 0.3755], ["Si", 0.6667, 0.3333, 0.3755], ["Si", 0.8333, 0.6667, 0.3755], ["Si", 0.8333, 0.1667, 0.3755], ["C", 0.1667, 0.6667, 0.3618], ["C", 0.3333, 0.0, 0.3618], ["C", 0.1667, 0.1667, 0.3618], ["C", 0.3333, 0.5, 0.3618], ["C", 0.5, 0.8333, 0.3618], ["C", 0.5, 0.3333, 0.3618], ["C", 0.6667, 0.6667, 0.3618], ["C", 0.8333, 0.0, 0.3618], ["C", 0.6667, 0.1667, 0.3618], ["C", 0.8333, 0.5, 0.3618], ["C", 0.0, 0.8333, 0.3618], ["C", 0.0, 0.3333, 0.3618], ["H", 0.1667, 0.6667, 0.3387], ["H", 0.3333, 0.0, 0.3387], ["H", 0.1667, 0.1667, 0.3387], ["H", 0.3333, 0.5, 0.3387], ["H", 0.5, 0.8333, 0.3387], ["H", 0.5, 0.3333, 0.3387], ["H", 0.6667, 0.6667, 0.3387], ["H", 0.8333, 0.0, 0.3387], ["H", 0.6667, 0.1667, 0.3387], ["H", 0.8333, 0.5, 0.3387], ["H", 0.0, 0.8333, 0.3387], ["H", 0.0, 0.3333, 0.3387], ["Si", 0.9955, 0.503, 0.0007], ["Si", 0.1677, 0.8387, 0.999], ["Si", 0.9988, 0.0056, 0.0027], ["Si", 0.1661, 0.3403, 0.001], ["Si", 0.332, 0.6742, 0.0001], ["Si", 0.3318, 0.1718, 0.9985], ["Si", 0.5005, 0.5037, 0.0009], ["Si", 0.6677, 0.8375, 0.9994], ["Si", 0.501, 0.0046, 0.9995], ["Si", 0.6679, 0.3364, 0.9987], ["Si", 0.8336, 0.6704, 0.9996], ["Si", 0.8355, 0.1718, 0.9997], ["C", 0.1641, 0.6706, 0.0135], ["C", 0.3333, 0.0042, 0.0131], ["C", 0.1673, 0.1733, 0.0136], ["C", 0.3331, 0.5057, 0.014], ["C", 0.4993, 0.8378, 0.0136], ["C", 0.5003, 0.3354, 0.0135], ["C", 0.6677, 0.6706, 0.0143], ["C", 0.8322, 0.004, 0.0143], ["C", 0.6673, 0.1701, 0.0132], ["C", 0.8312, 0.5021, 0.0138], ["C", 0.0012, 0.8374, 0.0136], ["C", 0.0001, 0.3384, 0.0143], ["Si", 0.1664, 0.6676, 0.0544], ["Si", 0.3336, 0.0008, 0.054], ["Si", 0.167, 0.1678, 0.0547], ["Si", 0.3335, 0.5012, 0.0546], ["Si", 0.4999, 0.8341, 0.0543], ["Si", 0.5004, 0.3334, 0.0541], ["Si", 0.6669, 0.6672, 0.0544], ["Si", 0.833, 0.0003, 0.0548], ["Si", 0.6665, 0.1673, 0.0541], ["Si", 0.8323, 0.4999, 0.0544], ["Si", 0.0001, 0.8339, 0.0546], ["Si", 0.9999, 0.3342, 0.0547], ["C", 0.1667, 0.5, 0.0681], ["C", 0.3333, 0.8333, 0.0681], ["C", 0.1667, 1.0, 0.0681], ["C", 0.3333, 0.3333, 0.0681], ["C", 0.5, 0.6667, 0.0681], ["C", 0.5, 0.1667, 0.0681], ["C", 0.6667, 0.5, 0.0681], ["C", 0.8333, 0.8333, 0.0681], ["C", 0.6667, 1.0, 0.0681], ["C", 0.8333, 0.3333, 0.0681], ["C", 0.0, 0.6667, 0.0681], ["C", 0.0, 0.1667, 0.0681], ["Si", 0.1667, 0.5, 0.1091], ["Si", 0.3333, 0.8333, 0.1091], ["Si", 0.1667, 1.0, 0.1091], ["Si", 0.3333, 0.3333, 0.1091], ["Si", 0.5, 0.6667, 0.1091], ["Si", 0.5, 0.1667, 0.1091], ["Si", 0.6667, 0.5, 0.1091], ["Si", 0.8333, 0.8333, 0.1091], ["Si", 0.6667, 1.0, 0.1091], ["Si", 0.8333, 0.3333, 0.1091], ["Si", 0.0, 0.6667, 0.1091], ["Si", 0.0, 0.1667, 0.1091], ["C", 0.1667, 0.6667, 0.1228], ["C", 0.3333, 0.0, 0.1228], ["C", 0.1667, 0.1667, 0.1228], ["C", 0.3333, 0.5, 0.1228], ["C", 0.5, 0.8333, 0.1228], ["C", 0.5, 0.3333, 0.1228], ["C", 0.6667, 0.6667, 0.1228], ["C", 0.8333, 0.0, 0.1228], ["C", 0.6667, 0.1667, 0.1228], ["C", 0.8333, 0.5, 0.1228], ["C", 0.0, 0.8333, 0.1228], ["C", 0.0, 0.3333, 0.1228], ["Si", 0.1667, 0.6667, 0.1637], ["Si", 0.3333, 0.0, 0.1637], ["Si", 0.1667, 0.1667, 0.1637], ["Si", 0.3333, 0.5, 0.1637], ["Si", 0.5, 0.8333, 0.1637], ["Si", 0.5, 0.3333, 0.1637], ["Si", 0.6667, 0.6667, 0.1637], ["Si", 0.8333, 0.0, 0.1637], ["Si", 0.6667, 0.1667, 0.1637], ["Si", 0.8333, 0.5, 0.1637], ["Si", 0.0, 0.8333, 0.1637], ["Si", 0.0, 0.3333, 0.1637], ["C", 1.0, 0.5, 0.1772], ["C", 0.1667, 0.8333, 0.1772], ["C", 0.0, 0.0, 0.1772], ["C", 0.1667, 0.3333, 0.1772], ["C", 0.3333, 0.6667, 0.1772], ["C", 0.3333, 0.1667, 0.1772], ["C", 0.5, 0.5, 0.1772], ["C", 0.6667, 0.8333, 0.1772], ["C", 0.5, 1.0, 0.1772], ["C", 0.6667, 0.3333, 0.1772], ["C", 0.8333, 0.6667, 0.1772], ["C", 0.8333, 0.1667, 0.1772], ["Si", 1.0, 0.5, 0.2182], ["Si", 0.1667, 0.8333, 0.2182], ["Si", 0.0, 0.0, 0.2182], ["Si", 0.1667, 0.3333, 0.2182], ["Si", 0.3333, 0.6667, 0.2182], ["Si", 0.3333, 0.1667, 0.2182], ["Si", 0.5, 0.5, 0.2182], ["Si", 0.6667, 0.8333, 0.2182], ["Si", 0.5, 1.0, 0.2182], ["Si", 0.6667, 0.3333, 0.2182], ["Si", 0.8333, 0.6667, 0.2182], ["Si", 0.8333, 0.1667, 0.2182], ["C", 0.1667, 0.6667, 0.2318], ["C", 0.3333, 0.0, 0.2318], ["C", 0.1667, 0.1667, 0.2318], ["C", 0.3333, 0.5, 0.2318], ["C", 0.5, 0.8333, 0.2318], ["C", 0.5, 0.3333, 0.2318], ["C", 0.6667, 0.6667, 0.2318], ["C", 0.8333, 0.0, 0.2318], ["C", 0.6667, 0.1667, 0.2318], ["C", 0.8333, 0.5, 0.2318], ["C", 0.0, 0.8333, 0.2318], ["C", 0.0, 0.3333, 0.2318], ["H", 0.1667, 0.6667, 0.255], ["H", 0.3333, 0.0, 0.255], ["H", 0.1667, 0.1667, 0.255], ["H", 0.3333, 0.5, 0.255], ["H", 0.5, 0.8333, 0.255], ["H", 0.5, 0.3333, 0.255], ["H", 0.6667, 0.6667, 0.255], ["H", 0.8333, 0.0, 0.255], ["H", 0.6667, 0.1667, 0.255], ["H", 0.8333, 0.5, 0.255], ["H", 0.0, 0.8333, 0.255], ["H", 0.0, 0.3333, 0.255], ["N", 0.4137, 0.8627, 0.7442], ["Y", 0.1621, 0.4936, 0.7873], ["Ga", 0.4, 0.2262, 0.8154], ["O", 0.4192, 0.1102, 0.7868], ["Y", 0.6557, 0.6824, 0.8907], ["O", 0.1601, 0.9377, 0.7499], ["O", 0.4541, 0.319, 0.6726], ["Ga", 0.0656, 0.1869, 0.7732], ["O", 0.679, 0.3299, 0.6305], ["O", 0.8196, 0.6433, 0.7389], ["Y", 0.318, 0.345, 0.9333], ["O", 0.669, 0.9324, 0.6852], ["N", 0.9299, 0.0867, 0.8572], ["O", 0.1733, 0.3194, 0.6315], ["Y", 0.9653, 0.6873, 0.7746], ["O", 0.0128, 0.9134, 0.6875], ["O", 0.6804, 0.2197, 0.6907], ["O", 0.9683, 0.2683, 0.7968], ["O", 0.8482, 0.7661, 0.86], ["Ga", 0.2083, 0.9936, 0.7895], ["Ga", 0.0677, 0.0025, 0.7232], ["O", 0.225, 0.7177, 0.6883], ["N", 0.1001, 0.9322, 0.8981], ["N", 0.3479, 0.105, 0.849], ["Y", 0.6121, 0.5386, 0.7774], ["O", 0.6999, 0.2249, 0.8401], ["Ga", 0.7903, 0.8926, 0.7672], ["O", 0.8214, 0.8908, 0.9125], ["O", 0.1093, 0.4882, 0.911], ["Y", 0.5033, 0.1487, 0.6593], ["O", 0.1642, 0.8429, 0.9636], ["Y", 0.4216, 0.0709, 0.7362], ["N", 0.6753, 0.9528, 0.7903], ["N", 0.5391, 0.7155, 0.8531], ["Y", 0.6659, 0.5096, 0.6548], ["N", 0.5083, 0.4314, 0.8218], ["Ga", 0.1595, 0.5134, 0.9486], ["O", 0.9247, 0.5178, 0.8672], ["O", 0.3263, 0.6404, 0.6304], ["Y", 0.7269, 0.4508, 0.8385], ["O", 0.4853, 0.501, 0.6287], ["O", 0.2536, 0.2583, 0.8904], ["N", 0.6649, 0.8456, 0.9633], ["Y", 0.1929, 0.1097, 0.6615], ["O", 0.4312, 0.1008, 0.9099], ["Ga", 0.2467, 0.7251, 0.7264], ["O", 0.627, 0.7402, 0.7481], ["Y", 0.168, 0.2314, 0.8441], ["N", 0.2157, 0.4625, 0.8383], ["Y", 0.7344, 0.2041, 0.7916], ["Y", 0.9884, 0.8794, 0.9432], ["Ga", 0.1451, 0.3533, 0.7114], ["O", 0.6711, 0.1944, 0.747], ["O", 0.5315, 0.9079, 0.9074], ["O", 0.3392, 0.0407, 0.6922], ["Y", 0.7601, 0.0915, 0.7167], ["O", 0.1082, 0.6126, 0.7541], ["O", 0.1671, 0.3628, 0.7521], ["Ga", 0.6696, 0.5173, 0.9489], ["O", 0.7988, 0.235, 0.9022], ["O", 0.0111, 0.0139, 0.6301], ["Y", 0.7563, 0.4095, 0.7237], ["O", 0.6341, 0.8193, 0.6292], ["O", 0.3456, 0.1578, 0.6275], ["N", 0.277, 0.8037, 0.879], ["N", 0.5002, 0.51, 0.9639], ["N", 0.6694, 0.341, 0.9607], ["Ga", 0.4249, 0.5565, 0.8274], ["Ga", 0.5072, 0.8069, 0.77], ["O", 0.8448, 0.1757, 0.9653], ["Y", 0.8657, 0.4409, 0.9201], ["O", 0.6951, 0.5097, 0.9088], ["O", 0.8488, 0.5121, 0.6827], ["N", 0.3266, 0.6786, 0.9624], ["Y", 0.3031, 0.6128, 0.8778], ["O", 0.958, 0.2891, 0.7016], ["Ga", 0.3218, 0.4777, 0.6495], ["O", 0.1184, 0.8202, 0.8099], ["Ga", 0.6614, 0.6358, 0.7195], ["O", 0.1793, 0.8523, 0.6299], ["Ga", 0.4938, 0.181, 0.9471], ["N", 0.845, 0.6957, 0.6332], ["O", 0.1958, 0.1986, 0.709], ["Ga", 0.5006, 0.6824, 0.9493], ["N", 0.8416, 0.6704, 0.9631], ["Y", 0.0396, 0.709, 0.6618], ["O", 0.8058, 0.7651, 0.794], ["O", 0.0085, 0.5173, 0.6313], ["Ga", 0.2776, 0.097, 0.8864], ["Ga", 0.9521, 0.9571, 0.8808], ["O", 0.8309, 0.1559, 0.6311], ["O", 0.9946, 0.4984, 0.9651], ["Y", 0.4864, 0.0065, 0.8667], ["Y", 0.4636, 0.8099, 0.6619], ["O", 0.4899, 0.9776, 0.6305], ["Y", 0.8159, 0.8762, 0.6574], ["N", 0.3265, 0.1775, 0.9618], ["N", 0.3165, 0.487, 0.6912], ["Y", 0.909, 0.2916, 0.8612], ["O", 0.4116, 0.6217, 0.7889], ["N", 0.7897, 0.467, 0.7933], ["O", 0.4384, 0.5843, 0.9131], ["N", 0.5466, 0.4271, 0.7329], ["Y", 0.0777, 0.7697, 0.8578], ["Y", 0.7536, 0.8748, 0.8297], ["Y", 0.7299, 0.0284, 0.9302], ["O", 0.6619, 0.6738, 0.6826], ["O", 0.4996, 0.0156, 0.9635], ["O", 0.1666, 0.3518, 0.965], ["Y", 0.875, 0.3321, 0.6591], ["Ga", 0.4006, 0.3737, 0.7051], ["N", 0.9383, 0.0405, 0.7461], ["Y", 0.3249, 0.8629, 0.9275], ["N", 0.1835, 0.1519, 0.7998]]}, "structure_after_r2scan": {"lattice_angstrom": [[9.228, 5.328, 0.0], [-9.228, 5.328, 0.0], [0.0, 0.0, 46.16]], "sites_fractional": [["Si", 0.0009, 0.5026, 0.5941], ["Si", 0.1689, 0.8374, 0.5947], ["Si", 0.0038, 0.0016, 0.5954], ["Si", 0.1603, 0.3298, 0.5939], ["Si", 0.3321, 0.6614, 0.5944], ["Si", 0.3406, 0.1685, 0.5934], ["Si", 0.4963, 0.4975, 0.5921], ["Si", 0.6612, 0.8284, 0.594], ["Si", 0.495, 0.9905, 0.5929], ["Si", 0.6703, 0.3343, 0.5917], ["Si", 0.8371, 0.6725, 0.5956], ["Si", 0.827, 0.1625, 0.5946], ["C", 0.1688, 0.6687, 0.5812], ["C", 0.3337, 0.9994, 0.5797], ["C", 0.1693, 0.1675, 0.5811], ["C", 0.3285, 0.4959, 0.5799], ["C", 0.4963, 0.8271, 0.5795], ["C", 0.5026, 0.3347, 0.5792], ["C", 0.6656, 0.6647, 0.5803], ["C", 0.8331, 0.998, 0.5816], ["C", 0.6624, 0.1618, 0.5799], ["C", 0.8361, 0.5036, 0.5801], ["C", 0.0027, 0.8362, 0.5805], ["C", 0.9955, 0.3312, 0.5807], ["Si", 0.1673, 0.6675, 0.5397], ["Si", 0.333, 0.9997, 0.5392], ["Si", 0.167, 0.1665, 0.5397], ["Si", 0.3322, 0.4994, 0.5391], ["Si", 0.499, 0.8317, 0.539], ["Si", 0.5004, 0.3336, 0.5388], ["Si", 0.667, 0.6663, 0.5395], ["Si", 0.8336, 0.9995, 0.54], ["Si", 0.6658, 0.1654, 0.5391], ["Si", 0.8342, 0.5014, 0.5394], ["Si", 0.0004, 0.8339, 0.5397], ["Si", 0.9988, 0.3328, 0.5396], ["C", 0.1667, 0.5, 0.5256], ["C", 0.3333, 0.8333, 0.5256], ["C", 0.1667, 1.0, 0.5256], ["C", 0.3333, 0.3333, 0.5256], ["C", 0.5, 0.6667, 0.5256], ["C", 0.5, 0.1667, 0.5256], ["C", 0.6667, 0.5, 0.5256], ["C", 0.8333, 0.8333, 0.5256], ["C", 0.6667, 1.0, 0.5256], ["C", 0.8333, 0.3333, 0.5256], ["C", 0.0, 0.6667, 0.5256], ["C", 0.0, 0.1667, 0.5256], ["Si", 0.1667, 0.5, 0.4846], ["Si", 0.3333, 0.8333, 0.4846], ["Si", 0.1667, 1.0, 0.4846], ["Si", 0.3333, 0.3333, 0.4846], ["Si", 0.5, 0.6667, 0.4846], ["Si", 0.5, 0.1667, 0.4846], ["Si", 0.6667, 0.5, 0.4846], ["Si", 0.8333, 0.8333, 0.4846], ["Si", 0.6667, 1.0, 0.4846], ["Si", 0.8333, 0.3333, 0.4846], ["Si", 0.0, 0.6667, 0.4846], ["Si", 0.0, 0.1667, 0.4846], ["C", 0.1667, 0.6667, 0.4709], ["C", 0.3333, 0.0, 0.4709], ["C", 0.1667, 0.1667, 0.4709], ["C", 0.3333, 0.5, 0.4709], ["C", 0.5, 0.8333, 0.4709], ["C", 0.5, 0.3333, 0.4709], ["C", 0.6667, 0.6667, 0.4709], ["C", 0.8333, 0.0, 0.4709], ["C", 0.6667, 0.1667, 0.4709], ["C", 0.8333, 0.5, 0.4709], ["C", 0.0, 0.8333, 0.4709], ["C", 0.0, 0.3333, 0.4709], ["Si", 0.1667, 0.6667, 0.43], ["Si", 0.3333, 0.0, 0.43], ["Si", 0.1667, 0.1667, 0.43], ["Si", 0.3333, 0.5, 0.43], ["Si", 0.5, 0.8333, 0.43], ["Si", 0.5, 0.3333, 0.43], ["Si", 0.6667, 0.6667, 0.43], ["Si", 0.8333, 0.0, 0.43], ["Si", 0.6667, 0.1667, 0.43], ["Si", 0.8333, 0.5, 0.43], ["Si", 0.0, 0.8333, 0.43], ["Si", 0.0, 0.3333, 0.43], ["C", 1.0, 0.5, 0.4165], ["C", 0.1667, 0.8333, 0.4165], ["C", 0.0, 0.0, 0.4165], ["C", 0.1667, 0.3333, 0.4165], ["C", 0.3333, 0.6667, 0.4165], ["C", 0.3333, 0.1667, 0.4165], ["C", 0.5, 0.5, 0.4165], ["C", 0.6667, 0.8333, 0.4165], ["C", 0.5, 1.0, 0.4165], ["C", 0.6667, 0.3333, 0.4165], ["C", 0.8333, 0.6667, 0.4165], ["C", 0.8333, 0.1667, 0.4165], ["Si", 1.0, 0.5, 0.3755], ["Si", 0.1667, 0.8333, 0.3755], ["Si", 0.0, 0.0, 0.3755], ["Si", 0.1667, 0.3333, 0.3755], ["Si", 0.3333, 0.6667, 0.3755], ["Si", 0.3333, 0.1667, 0.3755], ["Si", 0.5, 0.5, 0.3755], ["Si", 0.6667, 0.8333, 0.3755], ["Si", 0.5, 1.0, 0.3755], ["Si", 0.6667, 0.3333, 0.3755], ["Si", 0.8333, 0.6667, 0.3755], ["Si", 0.8333, 0.1667, 0.3755], ["C", 0.1667, 0.6667, 0.3618], ["C", 0.3333, 0.0, 0.3618], ["C", 0.1667, 0.1667, 0.3618], ["C", 0.3333, 0.5, 0.3618], ["C", 0.5, 0.8333, 0.3618], ["C", 0.5, 0.3333, 0.3618], ["C", 0.6667, 0.6667, 0.3618], ["C", 0.8333, 0.0, 0.3618], ["C", 0.6667, 0.1667, 0.3618], ["C", 0.8333, 0.5, 0.3618], ["C", 0.0, 0.8333, 0.3618], ["C", 0.0, 0.3333, 0.3618], ["H", 0.1667, 0.6667, 0.3387], ["H", 0.3333, 0.0, 0.3387], ["H", 0.1667, 0.1667, 0.3387], ["H", 0.3333, 0.5, 0.3387], ["H", 0.5, 0.8333, 0.3387], ["H", 0.5, 0.3333, 0.3387], ["H", 0.6667, 0.6667, 0.3387], ["H", 0.8333, 0.0, 0.3387], ["H", 0.6667, 0.1667, 0.3387], ["H", 0.8333, 0.5, 0.3387], ["H", 0.0, 0.8333, 0.3387], ["H", 0.0, 0.3333, 0.3387], ["Si", 0.9944, 0.4994, 0.0], ["Si", 0.1698, 0.8351, 0.9984], ["Si", 0.9975, 0.0023, 0.0087], ["Si", 0.1646, 0.3369, 0.0007], ["Si", 0.3303, 0.6693, 0.9995], ["Si", 0.3307, 0.1664, 0.998], ["Si", 0.499, 0.4982, 0.0004], ["Si", 0.6646, 0.8311, 0.9988], ["Si", 0.5008, 0.0001, 0.9992], ["Si", 0.6663, 0.3311, 0.998], ["Si", 0.8309, 0.6652, 0.9983], ["Si", 0.8357, 0.1695, 0.9991], ["C", 0.163, 0.667, 0.013], ["C", 0.3333, 0.0007, 0.0127], ["C", 0.1664, 0.1698, 0.0133], ["C", 0.3323, 0.5016, 0.0135], ["C", 0.4983, 0.8336, 0.0132], ["C", 0.4987, 0.3306, 0.0131], ["C", 0.6666, 0.6664, 0.0138], ["C", 0.83, 1.0, 0.0139], ["C", 0.6672, 0.1663, 0.0127], ["C", 0.8301, 0.499, 0.0131], ["C", 0.0007, 0.8347, 0.0123], ["C", 0.9992, 0.3353, 0.0139], ["Si", 0.1666, 0.6669, 0.0541], ["Si", 0.3341, 0.0001, 0.0539], ["Si", 0.1677, 0.1681, 0.0553], ["Si", 0.3333, 0.501, 0.0544], ["Si", 0.4992, 0.8329, 0.0541], ["Si", 0.5004, 0.3325, 0.0539], ["Si", 0.6662, 0.6659, 0.0542], ["Si", 0.8316, 0.9997, 0.0553], ["Si", 0.6666, 0.1671, 0.0539], ["Si", 0.8315, 0.4989, 0.054], ["Si", 0.9998, 0.8327, 0.0551], ["Si", 0.9997, 0.3342, 0.0545], ["C", 0.1667, 0.5, 0.0681], ["C", 0.3333, 0.8333, 0.0681], ["C", 0.1667, 1.0, 0.0681], ["C", 0.3333, 0.3333, 0.0681], ["C", 0.5, 0.6667, 0.0681], ["C", 0.5, 0.1667, 0.0681], ["C", 0.6667, 0.5, 0.0681], ["C", 0.8333, 0.8333, 0.0681], ["C", 0.6667, 1.0, 0.0681], ["C", 0.8333, 0.3333, 0.0681], ["C", 0.0, 0.6667, 0.0681], ["C", 0.0, 0.1667, 0.0681], ["Si", 0.1667, 0.5, 0.1091], ["Si", 0.3333, 0.8333, 0.1091], ["Si", 0.1667, 1.0, 0.1091], ["Si", 0.3333, 0.3333, 0.1091], ["Si", 0.5, 0.6667, 0.1091], ["Si", 0.5, 0.1667, 0.1091], ["Si", 0.6667, 0.5, 0.1091], ["Si", 0.8333, 0.8333, 0.1091], ["Si", 0.6667, 1.0, 0.1091], ["Si", 0.8333, 0.3333, 0.1091], ["Si", 0.0, 0.6667, 0.1091], ["Si", 0.0, 0.1667, 0.1091], ["C", 0.1667, 0.6667, 0.1228], ["C", 0.3333, 0.0, 0.1228], ["C", 0.1667, 0.1667, 0.1228], ["C", 0.3333, 0.5, 0.1228], ["C", 0.5, 0.8333, 0.1228], ["C", 0.5, 0.3333, 0.1228], ["C", 0.6667, 0.6667, 0.1228], ["C", 0.8333, 0.0, 0.1228], ["C", 0.6667, 0.1667, 0.1228], ["C", 0.8333, 0.5, 0.1228], ["C", 0.0, 0.8333, 0.1228], ["C", 0.0, 0.3333, 0.1228], ["Si", 0.1667, 0.6667, 0.1637], ["Si", 0.3333, 0.0, 0.1637], ["Si", 0.1667, 0.1667, 0.1637], ["Si", 0.3333, 0.5, 0.1637], ["Si", 0.5, 0.8333, 0.1637], ["Si", 0.5, 0.3333, 0.1637], ["Si", 0.6667, 0.6667, 0.1637], ["Si", 0.8333, 0.0, 0.1637], ["Si", 0.6667, 0.1667, 0.1637], ["Si", 0.8333, 0.5, 0.1637], ["Si", 0.0, 0.8333, 0.1637], ["Si", 0.0, 0.3333, 0.1637], ["C", 1.0, 0.5, 0.1772], ["C", 0.1667, 0.8333, 0.1772], ["C", 0.0, 0.0, 0.1772], ["C", 0.1667, 0.3333, 0.1772], ["C", 0.3333, 0.6667, 0.1772], ["C", 0.3333, 0.1667, 0.1772], ["C", 0.5, 0.5, 0.1772], ["C", 0.6667, 0.8333, 0.1772], ["C", 0.5, 1.0, 0.1772], ["C", 0.6667, 0.3333, 0.1772], ["C", 0.8333, 0.6667, 0.1772], ["C", 0.8333, 0.1667, 0.1772], ["Si", 1.0, 0.5, 0.2182], ["Si", 0.1667, 0.8333, 0.2182], ["Si", 0.0, 0.0, 0.2182], ["Si", 0.1667, 0.3333, 0.2182], ["Si", 0.3333, 0.6667, 0.2182], ["Si", 0.3333, 0.1667, 0.2182], ["Si", 0.5, 0.5, 0.2182], ["Si", 0.6667, 0.8333, 0.2182], ["Si", 0.5, 1.0, 0.2182], ["Si", 0.6667, 0.3333, 0.2182], ["Si", 0.8333, 0.6667, 0.2182], ["Si", 0.8333, 0.1667, 0.2182], ["C", 0.1667, 0.6667, 0.2318], ["C", 0.3333, 0.0, 0.2318], ["C", 0.1667, 0.1667, 0.2318], ["C", 0.3333, 0.5, 0.2318], ["C", 0.5, 0.8333, 0.2318], ["C", 0.5, 0.3333, 0.2318], ["C", 0.6667, 0.6667, 0.2318], ["C", 0.8333, 0.0, 0.2318], ["C", 0.6667, 0.1667, 0.2318], ["C", 0.8333, 0.5, 0.2318], ["C", 0.0, 0.8333, 0.2318], ["C", 0.0, 0.3333, 0.2318], ["H", 0.1667, 0.6667, 0.255], ["H", 0.3333, 0.0, 0.255], ["H", 0.1667, 0.1667, 0.255], ["H", 0.3333, 0.5, 0.255], ["H", 0.5, 0.8333, 0.255], ["H", 0.5, 0.3333, 0.255], ["H", 0.6667, 0.6667, 0.255], ["H", 0.8333, 0.0, 0.255], ["H", 0.6667, 0.1667, 0.255], ["H", 0.8333, 0.5, 0.255], ["H", 0.0, 0.8333, 0.255], ["H", 0.0, 0.3333, 0.255], ["N", 0.4016, 0.8205, 0.7422], ["Y", 0.1634, 0.4582, 0.7853], ["Ga", 0.3906, 0.1936, 0.8138], ["O", 0.4136, 0.0773, 0.7856], ["Y", 0.656, 0.6776, 0.8915], ["O", 0.1604, 0.8982, 0.7488], ["O", 0.5294, 0.3018, 0.6819], ["Ga", 0.0627, 0.1535, 0.7722], ["O", 0.6769, 0.3365, 0.627], ["O", 0.8185, 0.6126, 0.7388], ["Y", 0.3146, 0.3361, 0.9328], ["O", 0.6515, 0.9134, 0.6847], ["N", 0.9339, 0.0713, 0.8551], ["O", 0.1504, 0.3343, 0.63], ["Y", 0.9507, 0.6436, 0.7759], ["O", 0.018, 0.8743, 0.6873], ["O", 0.7405, 0.215, 0.6883], ["O", 0.9602, 0.24, 0.7914], ["O", 0.8472, 0.7571, 0.8605], ["Ga", 0.2026, 0.9575, 0.7888], ["Ga", 0.0659, 0.9625, 0.7231], ["O", 0.1991, 0.6662, 0.689], ["N", 0.0979, 0.9144, 0.8981], ["N", 0.3454, 0.0826, 0.8489], ["Y", 0.6047, 0.514, 0.7787], ["O", 0.6942, 0.1922, 0.8393], ["Ga", 0.7917, 0.8695, 0.7672], ["O", 0.8269, 0.8912, 0.9126], ["O", 0.1059, 0.4703, 0.9106], ["Y", 0.5734, 0.1527, 0.6559], ["O", 0.1657, 0.8378, 0.9629], ["Y", 0.4118, 0.0269, 0.734], ["N", 0.6734, 0.9316, 0.7885], ["N", 0.5372, 0.6933, 0.8519], ["Y", 0.6638, 0.501, 0.6534], ["N", 0.4923, 0.398, 0.8214], ["Ga", 0.1554, 0.5027, 0.9485], ["O", 0.914, 0.4944, 0.8671], ["O", 0.3326, 0.6421, 0.6309], ["Y", 0.7052, 0.4102, 0.8402], ["O", 0.4788, 0.485, 0.6281], ["O", 0.2544, 0.241, 0.8903], ["N", 0.6634, 0.8356, 0.9625], ["Y", 0.209, 0.0397, 0.6597], ["O", 0.4325, 0.0864, 0.9097], ["Ga", 0.2271, 0.682, 0.7273], ["O", 0.6303, 0.7267, 0.7473], ["Y", 0.173, 0.2112, 0.8438], ["N", 0.2083, 0.4372, 0.8371], ["Y", 0.7251, 0.1802, 0.7897], ["Y", 0.9942, 0.8767, 0.943], ["Ga", 0.1573, 0.2967, 0.7099], ["O", 0.6568, 0.1642, 0.7437], ["O", 0.5311, 0.8908, 0.9062], ["O", 0.3867, 0.989, 0.6852], ["Y", 0.7674, 0.0675, 0.7159], ["O", 0.093, 0.5691, 0.755], ["O", 0.171, 0.3253, 0.7498], ["Ga", 0.6687, 0.5084, 0.9485], ["O", 0.7933, 0.2185, 0.9011], ["O", 0.0168, 0.0101, 0.6313], ["Y", 0.7259, 0.3764, 0.7177], ["O", 0.6435, 0.8191, 0.6288], ["O", 0.3622, 0.171, 0.6287], ["N", 0.2724, 0.7824, 0.8782], ["N", 0.4983, 0.5, 0.9631], ["N", 0.6657, 0.3311, 0.9596], ["Ga", 0.4196, 0.5314, 0.8275], ["Ga", 0.5041, 0.7801, 0.7692], ["O", 0.8482, 0.1688, 0.9646], ["Y", 0.8608, 0.4245, 0.9193], ["O", 0.6925, 0.5009, 0.9081], ["O", 0.8507, 0.489, 0.6801], ["N", 0.324, 0.6697, 0.9614], ["Y", 0.2982, 0.5922, 0.8773], ["O", 0.98, 0.2082, 0.6947], ["Ga", 0.3182, 0.4683, 0.648], ["O", 0.1109, 0.7872, 0.8098], ["Ga", 0.6603, 0.6159, 0.7208], ["O", 0.1762, 0.8508, 0.6306], ["Ga", 0.4884, 0.1684, 0.9472], ["N", 0.8444, 0.688, 0.6324], ["O", 0.2265, 0.1482, 0.7085], ["Ga", 0.497, 0.6706, 0.9494], ["N", 0.8411, 0.6673, 0.9614], ["Y", 0.0229, 0.6814, 0.6613], ["O", 0.8034, 0.7415, 0.7941], ["O", 0.0089, 0.5125, 0.6296], ["Ga", 0.2787, 0.0791, 0.8868], ["Ga", 0.9533, 0.946, 0.8807], ["O", 0.8119, 0.1619, 0.63], ["O", 0.9926, 0.4931, 0.9642], ["Y", 0.4859, 0.9872, 0.8665], ["Y", 0.4345, 0.8122, 0.6654], ["O", 0.4829, 0.9658, 0.6282], ["Y", 0.8132, 0.8648, 0.658], ["N", 0.3193, 0.1659, 0.9609], ["N", 0.3165, 0.4342, 0.6878], ["Y", 0.9077, 0.2722, 0.8607], ["O", 0.4129, 0.5927, 0.788], ["N", 0.7727, 0.4328, 0.7954], ["O", 0.436, 0.5732, 0.9126], ["N", 0.5383, 0.4177, 0.7352], ["Y", 0.07, 0.7469, 0.858], ["Y", 0.7514, 0.8555, 0.8291], ["Y", 0.7253, 0.0188, 0.9306], ["O", 0.6787, 0.6632, 0.684], ["O", 0.5001, 0.0073, 0.9629], ["O", 0.1642, 0.3424, 0.9645], ["Y", 0.9376, 0.3287, 0.6596], ["Ga", 0.4127, 0.3422, 0.7044], ["N", 0.9417, 0.0079, 0.7447], ["Y", 0.3244, 0.8475, 0.927], ["N", 0.178, 0.1177, 0.7991]]}, "definitions": "The barrier for holes is the channel's valence edge less the insulator's, and that for electrons is the insulator's conduction edge less the channel's. By our own rule, the glass's valence edge passes over one filled level for every 20 anions, which in oxides usually puts it 0.2 to 0.7 eV under the highest, and with nitrogen can put it further. Its conduction edge passes over up to as many empty levels that are spread over fewer than ten atoms.", "run_times": ["r²SCAN and HSE06 on the channel's crystal (8 atoms): 8 s on 16 vCPUs (Intel Xeon).", "melt, quench and vibrations of the glass with PET-MAD, 6 runs (115 atoms): 1,914 to 2,595 s each on 4 vCPUs (AMD EPYC).", "r²SCAN relaxation of the glass in the DFT code, 6 runs (115 atoms): 233 to 635 s each on 16 vCPUs (Intel Xeon).", "levels of the glass in the DFT code, once with HSE06 and twice with dielectric-dependent PBE0, 6 runs (115 atoms): 401 to 928 s each on 16 vCPUs (Intel Xeon).", "melt and quench of the insulator on the channel with PET-MAD, 10 runs (282 atoms): 1,161 to 1,772 s each on 16 vCPUs (AMD EPYC).", "r²SCAN relaxation of the stack in the DFT code, 10 runs (378 atoms): 266 to 667 s each on 16 vCPUs (Intel Xeon)."]}